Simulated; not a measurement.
{"formula": "Ti2MnGa", "space_group": "P4/mmm", "property": "electric field gradients and quadrupole couplings", "method": {"name": "r²SCAN", "program": "dft", "known_error": "In our tests on 74 crystals, 83 quadrupole couplings of various elements lay typically 10% from the measured ones, and within 25% four times in five, though small ones can be far off."}, "notes": ["The gradients are for atoms at rest. Vzz is the tensor's principal value of largest size. A coupling is the size of eQVzz/h, for the isotope's tabulated quadrupole moment Q (Stone, IAEA, INDC(NDS)-0833, 2021)."], "caution": "Some of these results are doubtful; see the notes after them.", "values": {"sites": {"Ti": {"Vzz_1e21_V_per_m2": -0.32, "asymmetry": 0.0, "isotope": "49Ti", "quadrupole_coupling_size_MHz": 1.93, "highest_NQR_line_MHz": 0.415}, "Mn": {"Vzz_1e21_V_per_m2": 3.03, "asymmetry": 0.0, "isotope": "55Mn", "quadrupole_coupling_size_MHz": 24.2, "highest_NQR_line_MHz": 7.25}, "Ga": {"Vzz_1e21_V_per_m2": -2.0, "asymmetry": 0.0, "Vzz_axis": "along c (towards a neighbouring Mn)", "isotope": "69Ga", "quadrupole_coupling_size_MHz": 8.27, "highest_NQR_line_MHz": 4.13}}}, "structure": {"cell": {"a": 3.064, "c": 6.057}, "sites": [["Ti", "2g", 0, 0, 0.2301], ["Mn", "1c", 0.5, 0.5, 0], ["Ga", "1d", 0.5, 0.5, 0.5]], "relaxed_in": "r²SCAN", "starting_structure": "a calculated one from the Open Quantum Materials Database"}, "ground_state": {"method": "r²SCAN", "program": "dft", "energy_above_hull_meV_per_atom": 18, "magnetic_order": "none"}, "notes_on_the_results": {"notes": ["By Löwdin's projections, Ga's p orbital along the axis of Vzz holds 0.99 electrons, and the two across it 0.86 each on average. These counts move charge from anions to cations, so they compare only between sites with like neighbours, and to about 0.03 electron. In our tests an imbalance of under 0.2 electron followed the gradient poorly.", "At Ti and Mn, a coarser mesh of k-points may change the gradient by up to a quarter, or by 0.04 × 10²¹ V/m² where it is small.", "The remaining notes are on the crystal's structure and ground state.", "The crystal lies 18 meV per atom above another structure of this formula, one from the Materials Project in space group F-43m."]}, "run_times": {"this_property": ["r²SCAN single point with electric field gradients (4 atoms, 16,848 k-points): 17 s on 16 vCPUs (AMD EPYC).", "r²SCAN single point with electric field gradients (4 atoms, 7,056 k-points): 30 s on 4 vCPUs (AMD EPYC).", "r²SCAN single point (4 atoms, 3,584 k-points): 21 s on 4 vCPUs (AMD EPYC).", "Together these used 7.9 vCPU-minutes."]}}